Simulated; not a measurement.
{"series": "Loss of F from MoFZ4 as a radical, in the gas", "what_changes": "the ligand Z, which stays", "about": "These values are gathered from the members' own records, and the series may have further members that aren't given here. A pair of members is compared in the methods that have both. The methods disagree on it if two put it in opposite orders, each by more than any stated margin, and it's otherwise too close to tell if one is within that margin. Signs are counted likewise. A percentage is null where the mean size is within the margin. Agreement between methods doesn't show that they're right.", "quantities": [{"quantity": "the reaction's enthalpy at 298 K, in kJ/mol", "methods_and_checks": ["Single points, in Gaussian bases, on PBE0-D3(BJ) structures, with shared vibrational and spin–orbit terms. CCSD(T) is in a triple-zeta basis, with MP2's correction to quadruple zeta. A member may never have been made. The check that follows covers only the members that are marked as within it. On 30 measured transition metals' bond enthalpies (nearly all to F, Cl or methyl, and none of them to Zr or Hf), ωB97M-V is off by a mean of 18 kJ/mol (4.8%), and passes the marks that were set beforehand."], "members": [{"member": "MoF5 (Z = F)", "note": "It's within the check.", "ωB97M-V": 386.5, "PBE0-D3(BJ)": 383.2, "r²SCAN-D4": 424.3, "ωB97M(2)": 395.7, "CCSD(T)": 384.4}, {"member": "MoFCl4 (Z = Cl)", "note": "It's within the check.", "ωB97M-V": 312.0, "PBE0-D3(BJ)": 314.2, "r²SCAN-D4": 348.8, "ωB97M(2)": 326.2, "CCSD(T)": 315.7}, {"member": "MoF(OH)4 (Z = OH, hydroxo)", "note": "It's within the check.", "ωB97M-V": 443.0, "PBE0-D3(BJ)": 440.9, "r²SCAN-D4": 477.4, "ωB97M(2)": 455.1, "CCSD(T)": 446.9}], "agreement": {"margin": 4.0, "all methods": {"on_each_member's_sign": {"agree": 3, "disagree": 0}, "on_each_pair's_order": {"agree": 3, "disagree": 0}}, "PBE0-D3(BJ) against ωB97M-V": {"on_each_member's_sign": {"agree": 3, "disagree": 0}, "on_each_pair's_order": {"agree": 3, "disagree": 0}, "mean_difference": -1.07, "mean_absolute_difference_as_percent_of_the_mean_size": 0.7, "mean_absolute_difference_in_changes_between_members_as_percent_of_their_mean_size": 4.2}, "r²SCAN-D4 against ωB97M-V": {"on_each_member's_sign": {"agree": 3, "disagree": 0}, "on_each_pair's_order": {"agree": 3, "disagree": 0}, "mean_difference": 36.3, "mean_absolute_difference_as_percent_of_the_mean_size": 9.5, "mean_absolute_difference_in_changes_between_members_as_percent_of_their_mean_size": 2.6}, "ωB97M(2) against ωB97M-V": {"on_each_member's_sign": {"agree": 3, "disagree": 0}, "on_each_pair's_order": {"agree": 3, "disagree": 0}, "mean_difference": 11.8, "mean_absolute_difference_as_percent_of_the_mean_size": 3.1, "mean_absolute_difference_in_changes_between_members_as_percent_of_their_mean_size": 3.8}, "CCSD(T) against ωB97M-V": {"on_each_member's_sign": {"agree": 3, "disagree": 0}, "on_each_pair's_order": {"agree": 3, "disagree": 0}, "mean_difference": 1.83, "mean_absolute_difference_as_percent_of_the_mean_size": 0.8, "mean_absolute_difference_in_changes_between_members_as_percent_of_their_mean_size": 4.6}}}, {"quantity": "the length of the bond that breaks, in Å", "methods_and_checks": ["Relaxed in PBE0-D3(BJ), in the DFT code. On 33 measured gas-phase bond lengths, PBE0-D3(BJ) is off by a mean of 0.009 Å (0.5%), and passes the marks that were set beforehand."], "members": [{"member": "MoF5 (Z = F)", "PBE0-D3(BJ)": 1.863}, {"member": "MoFCl4 (Z = Cl)", "PBE0-D3(BJ)": 1.805}, {"member": "MoF(OH)4 (Z = OH, hydroxo)", "PBE0-D3(BJ)": 1.947}]}]}